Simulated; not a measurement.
{"formula": "Sc6C2Se3S", "space_group": "C2/m", "property": "Bader charges", "method": {"name": "r²SCAN, with Bader's analysis of the density", "program": "our DFT code", "known_error": "In our tests on over 100 crystals, our DFT code's and VASP's mean charges of an element differed by 0.01 e in the median, and by about 0.3 e at most, in perchlorates, where our DFT code's match a calculation with all the electrons."}, "notes": ["A Bader charge is not an oxidation state: in a salt it's usually smaller, and in an alloy it also counts how the atoms share the space.", "Our own script averages the atoms' charges, and gives any maximum of the density on a bond between two like atoms of a non-metal or metalloid to those atoms.", "Electrons between the atoms, as in an electride, count as an atom's unless the density has a maximum there."], "values": {"mean_charges_e": {"Sc": 1.7, "C": -2.27, "Se": -1.37, "S": -1.54}, "mean_basin_volumes_Å3": {"Sc": 10.4, "C": 19.4, "Se": 27.2, "S": 23.8}}, "structure": {"cell": {"a": 6.228, "b": 10.785, "c": 6.495, "beta": 108.71}, "sites": [["Sc", "4i", 0.2067, 0, 0.2034], ["Sc", "8j", 0.2498, 0.3191, 0.2065], ["C", "4g", 0, 0.1672, 0], ["Se", "2c", 0, 0, 0.5], ["Se", "4h", 0, 0.3397, 0.5], ["S", "2b", 0, 0.5, 0]], "relaxed_in": "r²SCAN", "starting_structure": "a calculated one from the Alexandria database"}, "ground_state": {"method": "r²SCAN", "program": "our DFT code", "energy_above_hull_meV_per_atom": 0, "magnetic_order": "none"}, "run_times": {"this_property": ["Our DFT code, r²SCAN single point with Bader charges (12 atoms, 8×8×8 k-mesh): 19 s on 16 vCPUs (AMD EPYC)."]}}